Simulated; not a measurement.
{"formula": "Sc3MgIn4", "space_group": "I4/mmm", "property": "magnetic moments under pressure", "method": {"name": "r²SCAN, from cells of slightly less and more volume with the shape and atoms relaxed, at 0 K", "program": "dft", "known_error": "In our tests of r²SCAN on three strongly magnetic metals, the net moment's fall with pressure was within 12% of the measured one in two of them, but three times too small in YFe₂, and in 29 crystals whose d ln m/d ln V was 1 or more, another meta-GGA found no magnetic order in half, and typically differed by a factor of two in the rest."}, "notes": ["The remaining notes are on the crystal's structure and ground state.", "r²SCAN can give a metal moments that are too large, or that the real one lacks, and can choose the wrong order."], "caution": "The crystal's structure or ground state is in some doubt; see the notes after the results.", "structure": {"cell": {"a": 4.494, "c": 17.522}, "sites": [["Sc", "2a", 0, 0, 0], ["Sc", "4e", 0, 0, 0.2453], ["Mg", "2b", 0, 0, 0.5], ["In", "8g", 0, 0.5, 0.1241]], "relaxed_in": "r²SCAN", "starting_structure": "a calculated one from the Alexandria database"}, "values": {"log_moment_slope_with_log_volume": 0.57, "hydrostatic_bulk_modulus_GPa": 67.6}, "ground_state": {"method": "r²SCAN", "program": "dft", "energy_above_hull_meV_per_atom": 23, "magnetic_order": "ferromagnetic", "kind_of_order_is_decided_in_this_method": false}, "notes_on_the_results": {"notes": ["With 2% less and more volume (steps of 0.02 in ln V), and the shape and atoms relaxed, in the same magnetic order, the pressure changes by +1.41 and −1.29 GPa, which is a bulk modulus of 67.6 GPa. Each 1% of volume changes a by 0.35% and c by 0.30%.", "The integral of the spin density's size, which is 0.16 μB per atom, changes by −1.15% when squeezed and by +1.14% when stretched, so d ln m/d ln V is 0.57. The net moment changes by −0.004 and +0.002 μB per formula unit.", "The remaining notes are on the crystal's structure and ground state.", "The magnetic order is undecided, since the lowest states are too close to rank with confidence."]}, "run_times": {"this_property": ["r²SCAN relaxation in a fixed cell, 7 runs (8 atoms, 512 k-points, spin-polarised): from 12 s to 19 s (both of those: 1 step) on 16 vCPUs (AMD EPYC), summing to 1.8 min."]}}